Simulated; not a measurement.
{"property": "binding of a point defect to a dislocation", "host": "Si", "host_structure": "diamond-cubic", "dislocation": "90° Shockley partial", "burgers_vector": "1/6⟨112⟩, 2.22 Å long", "line": "⟨110⟩", "glide_plane": "{111}", "form": "glide set, with the single-period reconstruction, which in r²SCAN lies 0.06 eV/Å above the lowest form found", "defect": "interstitial B", "series": ["Interstitials at the 90° Shockley partial (single period) in Si, by defect", "Interstitial B at the dislocations of Si, by dislocation", "Interstitial B at the 90° Shockley partial (single period) in diamond-cubic elements, by host"], "definition": "The defect's energy in the perfect crystal less that at its best place found at the core, each over the same cell without it, so that a positive value means attraction. The defect is defined by the atoms added and removed, and may take any shape. The main value has the Fermi level at the middle of each method's own gap, and on each side the charge that HSE06 makes stable there, among those found. The cores' own bands keep their filling.", "cell": "A periodic cell of 576 atoms, 15.4 Å long along the line, has two straight dislocations of opposite sign, joined by a ribbon of intrinsic stacking fault. Each lies 19 Å from the nearest other, and the cell was strained to cancel its mean stress, except along the line. One dislocation takes the defect.", "method": "Plane-wave PAW DFT in our DFT code, at 0 K, with no vibrations or spin–orbit coupling. Every run has a cutoff of 330 eV (the middle of its fade, and below the program's default for many elements) and Gaussian smearing of 0.01 eV. r²SCAN relaxed the structures, at its own lattice. The values in HSE06 and a dielectric-dependent r²SCAN hybrid (8.5% exact exchange, which is 1/ε∞ in r²SCAN) are single points on those. Each supercell's energy follows our DFT code's search for lower electronic states, magnetic ones included. The reference is a perfect supercell of 576 atoms with the same length along the line. Forces are under 0.02 eV/Å, at the k-point (¼, ¼, ¼). Charged cells have Kumagai and Oba's correction, with r²SCAN's static permittivity (a mean of 11.7), and the two cells are aligned by the potential at the atoms farthest from the cores. A charge counts only where our own test finds its carriers bound to the defect, and not spread through the cell or along a core. A carrier that only a hybrid's own relaxation would trap is missed.", "search": "At the core the learned potential PET-MAD made 96 relaxations, from unlike hollows and other places and from random leaps. At each charge of the main search another learned potential relaxed 76 starts. In 128 more in all, the interstitial had changed places with a near atom. DFT relaxed 13 structures: the lowest of those, and at other charges its own lowest. The perfect crystal was searched likewise, with 15 in DFT.", "known_errors": "This kind of calculation missed its small check against measurements. In Si, r²SCAN binds neutral O 44% and neutral B 90% more strongly than measured, and neutral Au 53% more weakly, though measurements average over sites. A weaker check of sites, mostly against images of nitride alloys, passed with 9 of 10: in eight cases in GaN, AlN and diamond (four from one experiment) r²SCAN puts the solute on the observed side of the core, as its size alone would, and in GaN it picks the dislocation that gathers more Al, but not the one that gathers more Mg. Binding energies in other hosts, and the charge levels, are unchecked. In 15 repeats, a cell with 1.8 times the atoms changed r²SCAN's binding by 0.025 eV (3%) on average, and by up to 0.08 eV (20%) for a charged dopant in GaAs. In 5, a longer line changed it by 0.016 eV (1%) on average. In 29 random cases, two searches from different seeds, one twice as wide and neither with exchanges of atoms, gave main values within 0.05 eV in 25. For a vacancy and an interstitial in SiC they differed by 0.6 and 0.7 eV (19 and 66%). In 6 cases the energy at some charge differed by over 0.1 eV, so the other charges and the levels are less sure. On 67 bindings in 14 semiconductors, r²SCAN in VASP differed by 0.024 eV (2%) on average, and at most by 0.18 eV (43%), for Cu in InP. That leaves out five in which VASP ended in another spin state, and those in which it gave no value. In 58 tests of r²SCAN, PBEsol and RPBE on small cells, these settings gave forces within 0.5% of those at 600 eV with the default cores.", "charge": {"at_the_core": 0, "in_the_perfect_crystal": 1}, "binding_energy_eV": {"r²SCAN": 2.1, "HSE06": 2.03, "dielectric-dependent r²SCAN hybrid": 2.2}, "agreement": "All find attraction. They span 0.17 eV, or 8% of their mean size.", "by_charge": {"+3": {"r²SCAN at the core": "not calculated", "r²SCAN in the perfect crystal": "leaves holes in a band"}, "+1": {"r²SCAN at the core": "3 Si at 1.94–1.97 Å, 0.0 μB", "r²SCAN in the perfect crystal": "5 Si at 2.02–2.25 Å, 0.0 μB", "binding_eV": {"r²SCAN": 1.67, "HSE06": 1.61}}, "0": {"r²SCAN at the core": "3 Si at 1.93–1.98 Å, 1.0 μB", "r²SCAN in the perfect crystal": "4 Si at 1.98–2.13 Å, 1.0 μB", "binding_eV": {"r²SCAN": 2.4, "HSE06": 2.43}}, "−1": {"r²SCAN at the core": "3 Si at 1.93–1.98 Å, 0.0 μB", "r²SCAN in the perfect crystal": "4 Si at 1.94–2.09 Å, 0.0 μB", "binding_eV": {"r²SCAN": 2.58, "HSE06": 2.59}}, "−3": {"r²SCAN at the core": "not calculated", "r²SCAN in the perfect crystal": "leaves electrons in a band"}}, "charge_levels": {"about": "Transitions between the charges that count, in eV above the perfect crystal's valence edge, so with no shallow, hydrogen-like ones. HSE06 has only the charges that r²SCAN makes stable, or nearly so, in or near its gap, at the core or in the crystal. The core's are given only within the window in which the clean core stays neutral, as judged by the clean array's bands and by opening a bond to trap two carriers.", "r²SCAN": {"crystal's_gap": 0.77, "in_the_perfect_crystal": {"+1/−1": 0.64}, "window": [0.08, 0.59], "at_the_core": {"0/−1": 0.41}, "binding_eV_with_the_Fermi_level_at_the_window's_ends": [1.79, 2.49]}, "HSE06": {"crystal's_gap": 1.15, "in_the_perfect_crystal": {"+1/−1": 0.89}, "window": [0.1, 0.98], "at_the_core": {"+1/0": 0.16, "0/−1": 0.65}, "binding_eV_with_the_Fermi_level_at_the_window's_ends": [1.61, 2.59]}}, "by_place": {"about": "r²SCAN's binding at each unlike place that it relaxed, with the charge +1 there and in the perfect crystal. It leaves out 1 where the defect didn't hold that charge or the other dislocation changed, which may be lower. ", "columns": ["x from the core's middle (Å)", "y", "the clean site's volume (% over the crystal's)", "nearest atoms", "binding (eV)"], "rows": [[0.6, -0.2, -0.4, "3 Si at 1.94–1.97 Å", 1.67], [2.8, -0.2, 0.6, "3 Si at 1.90–1.97 Å", 1.65], [0.9, -0.7, -0.9, "4 Si at 1.91–2.16 Å", 1.53]]}, "structures_in_r²SCAN": {"about": "Of the main states. Atoms are given in Å from the guest, with z along the line, and at the core y normal to {111}. The crystal's nearest neighbours are 2.36 Å apart. An interstitial's clean site is the six nearest atoms of the clean cell. A Löwdin charge depends on its basis, and suits only a comparison of the two places.", "clean_core": {"period_ang": 3.85, "in_7.70_ang_of_line": {"rings_of_3_4_5_or_7_atoms": {"5": 2, "7": 6}, "atoms_without_their_four_usual_neighbours": {}}, "shortest_and_longest_bonds_ang": {"Si–Si": [2.31, 2.45]}, "least_and_greatest_bond_angle_deg": [97, 134]}, "at_the_core": {"ang_from_the_core's_middle": 0.7, "side": "level with its middle", "clean_site's_Voronoi_volume_percent_over_the_crystal's": -0.4, "electron's_potential_energy_at_the_clean_site_over_the_far_atoms'_eV": -0.07, "nearest_atoms": "3 Si at 1.93–1.98 Å", "host_atoms_that_moved_over_0.3_bonds": 1, "Lowdin_charge_e": -0.5, "moment_added_to_the_cell_muB": 1.0, "guest's_Hirshfeld_moment_muB": 0.01, "atoms": ["B 0.00 0.00 0.00", "Si 0.30 -0.42 -1.86", "Si 1.44 0.57 1.18", "Si -1.89 -0.29 0.51", "Si 0.99 -2.63 -1.30", "Si 1.18 2.92 0.79", "Si 0.56 -0.32 3.20", "Si -2.91 0.58 -1.39", "Si -2.12 -2.63 0.62", "Si -1.72 -0.41 -3.16", "Si 1.82 0.67 -3.16", "Si -0.03 3.59 -1.19", "Si -2.85 0.60 2.44", "Si 3.76 -0.15 0.85", "Si 1.01 -2.58 2.70", "Si -1.13 -3.51 -1.30", "Si 2.05 -3.28 0.71", "Si -2.39 2.90 -1.28"]}, "in_the_perfect_crystal": {"nearest_atoms": "5 Si at 2.02–2.25 Å", "host_atoms_that_moved_over_0.3_bonds": 1, "Lowdin_charge_e": -0.68, "moment_added_to_the_cell_muB": 0.0, "charge_correction_eV": 0.07, "atoms": ["B 0.00 0.00 0.00", "Si 0.00 -2.02 0.00", "Si 0.00 2.10 0.00", "Si -2.13 -0.69 0.00", "Si 1.07 -0.70 1.85", "Si 1.07 -0.69 -1.85", "Si -1.09 3.04 1.89", "Si -1.09 3.04 -1.90", "Si 2.19 3.04 0.00", "Si -3.32 -0.03 1.94", "Si 3.34 -0.03 1.90", "Si -3.32 -0.03 -1.94", "Si 3.34 -0.03 -1.90", "Si -0.02 -0.03 3.85", "Si -0.02 -0.03 -3.85", "Si 1.12 -3.16 1.94", "Si 1.12 -3.16 -1.94", "Si -2.24 -3.16 0.00"]}}, "run_times": ["r²SCAN relaxation of the host alone in the dipole's cell, with a search for lower electronic states, in our DFT code (576 atoms): 340 s on 32 vCPUs (AMD EPYC).", "a search of a defect's sites and shapes, with the learned potential PET-MAD, 2 runs (576 atoms): 284 to 444 s each on 16 vCPUs (Intel Xeon).", "r²SCAN relaxation of the defect in the dipole's cell, with a search for lower electronic states, in our DFT code, 13 runs (577 atoms): 28 to 131 s each on one H100.", "relaxations with a learned potential, and not DFT, 15 runs (577 atoms): 8 to 23 s each on one shared H100.", "r²SCAN relaxation of the host after the guest has left, in the dipole's cell, with a search for lower electronic states, in our DFT code, 6 runs (576 atoms): 27 to 30 s each on one H100.", "HSE06 single point of the defect in the dipole's cell, with a search for lower electronic states, in our DFT code, 3 runs (577 atoms): 47 to 48 s each on one H100.", "HSE06 single point of the host alone in the dipole's cell, with a search for lower electronic states, in our DFT code (576 atoms): 47 s on one H200.", "r²SCAN relaxation of carriers that the clean core traps, in the dipole's cell, with a search for lower electronic states, in our DFT code, 2 runs (576 atoms): 328 to 1,663 s each on 32 vCPUs (AMD EPYC).", "dielectric-dependent r²SCAN hybrid single point of the defect in the dipole's cell, with a search for lower electronic states, in our DFT code (577 atoms): 63 s on one H100.", "dielectric-dependent r²SCAN hybrid single point of the host alone in the dipole's cell, with a search for lower electronic states, in our DFT code (576 atoms): 59 s on one H200.", "r²SCAN relaxation of the host alone in the perfect supercell, with a search for lower electronic states, in our DFT code (576 atoms): 321 s on 32 vCPUs (AMD EPYC).", "r²SCAN relaxation of the defect in the perfect supercell, with a search for lower electronic states, in our DFT code, 14 runs (577 atoms): 323 to 1,119 s each on 32 vCPUs (AMD EPYC).", "r²SCAN relaxation of the defect in the perfect supercell, with a search for lower electronic states, in our DFT code (577 atoms): 64 s on one H100.", "HSE06 single point of the defect in the perfect supercell, with a search for lower electronic states, in our DFT code (577 atoms): 44 s on one H200.", "HSE06 single point of the host alone in the perfect supercell, with a search for lower electronic states, in our DFT code (576 atoms): 47 s on one H100.", "HSE06 single point of the defect in the perfect supercell, with a search for lower electronic states, in our DFT code, 2 runs (577 atoms): 51 to 52 s each on one H100.", "dielectric-dependent r²SCAN hybrid single point of the defect in the perfect supercell, with a search for lower electronic states, in our DFT code (577 atoms): 55 s on one H200.", "dielectric-dependent r²SCAN hybrid single point of the host alone in the perfect supercell, with a search for lower electronic states, in our DFT code (576 atoms): 56 s on one H200."]}